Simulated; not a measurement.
{"formula": "CsNaSb", "space_group": "I4/mmm", "property": "band gap", "method": {"name": "HSE06, without phonons or spin–orbit coupling, but for the values that name the coupling", "program": "dft", "known_error": "In our tests on 27 semiconductors to which it gave under 1 eV, HSE06 missed the measured gap by 0.2 eV on average."}, "notes": ["HSE06's band edges were sought on its k-mesh, at points where the ground state's bands lie at or near their edges, and where its own levels pointed to a narrower gap. So a place that symmetry doesn't fix is usually taken from those bands, and is only rough.", "The change that spin–orbit coupling makes to the gap is from HSE06 made self-consistent with it.", "The gap with the coupling is the one to compare with measurement.", "In our tests on 16 gaps under 4 eV, HSE06 with the coupling was 0.2 eV narrower than measured on average, and it can be 1 eV narrower in an ionic crystal.", "Coordinates of k are in the reciprocal axes of the conventional cell."], "structure": {"cell": {"a": 5.474, "c": 16.432}, "sites": [["Cs", "4e", 0, 0, 0.1827], ["Na", "4c", 0, 0.5, 0], ["Sb", "4e", 0, 0, 0.4077]], "relaxed_in": "r²SCAN+rVV10", "starting_structure": "a calculated one from the Alexandria database"}, "values": {"band_gap_eV": 0.48, "gap_type": "indirect", "valence_top_at": "Γ", "conduction_bottom_at": "near k = (0, 0, 0.51)", "least_direct_gap_eV": 0.58, "least_direct_gap_at": "near k = (0, 0, 0.44)", "band_gap_with_spin_orbit_eV": 0.25, "least_direct_gap_with_spin_orbit_eV": 0.36}, "ground_state": {"method": "r²SCAN+rVV10", "program": "dft", "energy_above_hull_meV_per_atom": 56, "band_gap_eV": 0.22, "band_gap_with_spin_orbit_eV": 0.0, "magnetic_order": "none"}, "notes_on_the_results": {"notes": ["At their nearest, the two edges' k-points lie 0.19 Å⁻¹ apart."]}, "run_times": {"this_property": ["HSE06 single point with band energies, 3 runs (6 atoms, 75 k-points): from 15 s (bands at 5 k-points) to 27 s (bands at 6 k-points) on 16 vCPUs (Intel Xeon), summing to 61 s.", "HSE06+SOC single point with band energies, 3 runs (6 atoms, 75 k-points): from 2.0 min (bands at 5 k-points) to 3.6 min (bands at 6 k-points) on 16 vCPUs (Intel Xeon), summing to 8.4 min.", "Together these used 2.5 vCPU-hours."]}}